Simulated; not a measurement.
{"series": "Loss of OiPr from Ge(OiPr)Z3 as a radical, in the gas", "what_changes": "the ligand Z, which stays", "about": "These values are gathered from the members' own records, and the series may have further members that aren't given here. A pair of members is compared in the methods that have both. The methods disagree on it if two put it in opposite orders, each by more than any stated margin, and it's otherwise too close to tell if one is within that margin. Signs are counted likewise. A percentage is null where the mean size is within the margin. Agreement between methods doesn't show that they're right.", "quantities": [{"quantity": "the reaction's enthalpy at 298 K, in kJ/mol", "methods_and_checks": ["Single points, in Gaussian bases, on PBE0-D3(BJ) structures, with shared vibrational and spin–orbit terms. CCSD(T) is in a triple-zeta basis, with MP2's correction to quadruple zeta. A member may never have been made. The check that follows covers only the members that are marked as within it. On 36 measured main-group bond enthalpies (nearly all to H, halogens or alkyls, and none of them to Ga or In), ωB97M-V is off by a mean of 10 kJ/mol (3.1%), and passes the marks that were set beforehand."], "members": [{"member": "GeH3(OiPr) (Z = H)", "ωB97M-V": 361.2, "PBE0-D3(BJ)": 348.1, "r²SCAN-D4": 341.0, "ωB97M(2)": 373.7, "CCSD(T)": 374.2}, {"member": "GeMe3(OiPr) (Z = Me)", "ωB97M-V": 393.5, "PBE0-D3(BJ)": 376.5, "r²SCAN-D4": 371.2, "ωB97M(2)": 404.8, "CCSD(T)": 407.1}, {"member": "GeCl3(OiPr) (Z = Cl)", "ωB97M-V": 358.8, "PBE0-D3(BJ)": 342.0, "r²SCAN-D4": 335.7, "ωB97M(2)": 377.0, "CCSD(T)": 380.6}, {"member": "Ge(NMe2)3(OiPr) (Z = NMe2, dimethylamido)", "ωB97M-V": 383.8, "PBE0-D3(BJ)": 359.2, "r²SCAN-D4": 342.0, "ωB97M(2)": 392.7, "CCSD(T)": 397.6}, {"member": "Ge(OiPr)4 (Z = OiPr, isopropoxo)", "ωB97M-V": 391.3, "PBE0-D3(BJ)": 371.8, "r²SCAN-D4": 362.0, "ωB97M(2)": 402.1}], "agreement": {"margin": 4.0, "all methods": {"on_each_member's_sign": {"agree": 5, "disagree": 0}, "on_each_pair's_order": {"agree": 7, "disagree": 1, "too_close_to_tell": 2}}, "PBE0-D3(BJ) against ωB97M-V": {"on_each_member's_sign": {"agree": 5, "disagree": 0}, "on_each_pair's_order": {"agree": 8, "disagree": 0, "too_close_to_tell": 2}, "mean_difference": -18.2, "mean_absolute_difference_as_percent_of_the_mean_size": 4.8, "mean_absolute_difference_in_changes_between_members_as_percent_of_their_mean_size": 25.8}, "r²SCAN-D4 against ωB97M-V": {"on_each_member's_sign": {"agree": 5, "disagree": 0}, "on_each_pair's_order": {"agree": 7, "disagree": 0, "too_close_to_tell": 3}, "mean_difference": -27.3, "mean_absolute_difference_as_percent_of_the_mean_size": 7.2, "mean_absolute_difference_in_changes_between_members_as_percent_of_their_mean_size": 50.5}, "ωB97M(2) against ωB97M-V": {"on_each_member's_sign": {"agree": 5, "disagree": 0}, "on_each_pair's_order": {"agree": 8, "disagree": 0, "too_close_to_tell": 2}, "mean_difference": 12.3, "mean_absolute_difference_as_percent_of_the_mean_size": 3.3, "mean_absolute_difference_in_changes_between_members_as_percent_of_their_mean_size": 20.4}, "CCSD(T) against ωB97M-V": {"on_each_member's_sign": {"agree": 4, "disagree": 0}, "on_each_pair's_order": {"agree": 5, "disagree": 0, "too_close_to_tell": 1}, "mean_difference": 15.6, "mean_absolute_difference_as_percent_of_the_mean_size": 4.2, "mean_absolute_difference_in_changes_between_members_as_percent_of_their_mean_size": 21.0}}}, {"quantity": "the length of the bond that breaks, in Å", "methods_and_checks": ["Relaxed in PBE0-D3(BJ), in the DFT code. On 33 measured gas-phase bond lengths, PBE0-D3(BJ) is off by a mean of 0.009 Å (0.5%), and passes the marks that were set beforehand."], "members": [{"member": "GeH3(OiPr) (Z = H)", "PBE0-D3(BJ)": 1.775}, {"member": "GeMe3(OiPr) (Z = Me)", "PBE0-D3(BJ)": 1.789}, {"member": "GeCl3(OiPr) (Z = Cl)", "PBE0-D3(BJ)": 1.731}, {"member": "Ge(NMe2)3(OiPr) (Z = NMe2, dimethylamido)", "PBE0-D3(BJ)": 1.774}, {"member": "Ge(OiPr)4 (Z = OiPr, isopropoxo)", "PBE0-D3(BJ)": 1.751}]}]}